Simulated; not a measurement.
{"formula": "AgNb3O8", "space_group": "Cm", "property": "orbital make-up of the electronic states", "method": {"name": "r²SCAN, with Löwdin's projections of the states", "program": "our DFT code", "known_error": "In our tests on 61 crystals, our DFT code and VASP agreed within 0.05 eV on a centre and 1 point on a share nine times in ten, but another choice of orbitals often changes a share by 10 to 60% of itself, and typically moves a centre by 0.1 eV, or by 0.3 for an early metal's d and 0.7 for a metal's p."}, "notes": ["Our DFT code projects the states on free atoms' orbitals, made orthogonal by Löwdin's method, and our own script averages over energy, so counts and shares are approximate.", "A shell's centre is the mean energy of the middle 80% of its filled states, over all its element's atoms, and its marks are the means around their 10% and 90% points. Its count includes its share of the bonds, so a formally empty shell has one too.", "What a shell has below the lowest energy that is counted, as in the 2s bands of N, O and F, is left out, so its count can be short.", "Energies are from the valence-band top, and states are counted down to −12 eV. A shell may have gaps between its marks, so its centre is a mean and needn't be a level. Weight in a distant band can pull a mark far out, and the centre too.", "The shares of the highest filled and the lowest empty state are means over any states that are degenerate with them. Those within 0.3 eV can differ, since a flatter band nearby can outweigh that state.", "The rest of the states lies in shells that aren't named, such as most elements' outer s, or in no orbital, as between the atoms. Most metals' empty p shells aren't projected on, so their neighbours' counts and shares take in part of that weight.", "The remaining notes are on the crystal's structure and ground state.", "r²SCAN puts Cu's and Ag's filled d levels too high, so such a compound's gap is typically 0.8 to 1.5 eV too narrow, and can close."], "values": {"filled_shells": {"Ag 4d": {"electrons_per_atom": 9.8, "centre_eV": -1.3, "lower_mark_eV": -3.3, "upper_mark_eV": -0.3}, "Nb 4d": {"electrons_per_atom": 2.5, "centre_eV": -4.42, "lower_mark_eV": -6.0, "upper_mark_eV": -2.2}, "O 2p": {"electrons_per_atom": 4.8, "centre_eV": -3.19, "lower_mark_eV": -5.5, "upper_mark_eV": -1.0}}, "shares_within_0.3_eV_of_the_valence_band_top_percent": {"Ag 4d": 54, "O 2p": 37, "Nb 4d": 3, "the rest": 6}, "shares_within_0.3_eV_of_the_conduction_band_bottom_percent": {"Nb 4d": 83, "O 2p": 11, "the rest": 5}, "shares_of_the_highest_filled_state_percent": {"Ag 4d": 54, "O 2p": 39, "Nb 4d": 2, "the rest": 5}, "shares_of_the_lowest_empty_state_percent": {"Nb 4d": 86, "O 2p": 13, "the rest": 1}}, "structure": {"cell": {"a": 13.087, "b": 3.829, "c": 7.298, "beta": 107.48}, "sites": [["Ag", "2a", 0, 0, 0], ["Nb", "2a", 0.0363, 0, 0.5403], ["Nb", "2a", 0.2632, 0, 0.9954], ["Nb", "2a", 0.3294, 0, 0.5475], ["O", "2a", 0.1199, 0, 0.8471], ["O", "2a", 0.1866, 0, 0.543], ["O", "2a", 0.2988, 0, 0.285], ["O", "2a", 0.3621, 0, 0.8514], ["O", "2a", 0.5031, 0, 0.5785], ["O", "2a", 0.7709, 0, 0.0261], ["O", "2a", 0.8757, 0, 0.5777], ["O", "2a", 0.9921, 0, 0.289]], "relaxed_in": "r²SCAN", "starting_structure": "a calculated one from the Alexandria database"}, "ground_state": {"method": "r²SCAN", "program": "our DFT code", "energy_above_hull_meV_per_atom": 72, "magnetic_order": "none"}, "notes_on_the_results": {"notes": ["The remaining notes are on the crystal's structure and ground state.", "Another structure of this formula, one built by analogy with a form of AgTa₃O₈, in space group P2_1/c, lies 72 meV per atom below the crystal.", "Another structure of this formula, a measured one (COD 7209349) in space group Ibam, lies 63 meV per atom below the crystal."]}, "run_times": {"this_property": ["Our DFT code, r²SCAN single point with density of states (12 atoms, 196 k-points, 1,800-point k-mesh for the density of states): 49 s on 16 vCPUs (AMD EPYC)."]}}